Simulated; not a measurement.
{"formula": "Sc2VO5", "space_group": "C2", "property": "band gap and magnetic moments under pressure", "method": {"name": "r²SCAN+U (U = 1 eV on V), from cells of slightly less and more volume with the shape and atoms relaxed, at 0 K", "program": "dft", "known_error": "In our tests of r²SCAN on nine mostly stiff crystals without moments, the gap's dE/d ln V was on average 1.0 eV from the measured one and its dE/dP 7 meV per GPa, though a soft crystal's error per GPa can be many times that, and those tests say nothing of a magnet's slopes."}, "notes": ["The remaining notes are on the crystal's structure and ground state.", "In our tests on oxides, the gap in r²SCAN with a U missed measured ones by 0.5 eV on average, and was about as often too wide as too narrow.", "r²SCAN+U can choose the wrong magnetic order, or give one to a crystal that really has none.", "With a U, an order of the d orbitals can distort a crystal far more than it really does."], "structure": {"cell": {"a": 10.968, "b": 14.589, "c": 11.028, "beta": 90.36}, "sites": [["Sc", "4c", 0.0213, 0, 0.3473], ["Sc", "4c", 0.0244, 0.4995, 0.8447], ["Sc", "4c", 0.0767, 0.334, 0.3758], ["Sc", "4c", 0.0771, 0.8344, 0.8736], ["Sc", "4c", 0.1241, 0.814, 0.5765], ["Sc", "4c", 0.1268, 0.3182, 0.0796], ["Sc", "4c", 0.1546, 0.6525, 0.0223], ["Sc", "4c", 0.1577, 0.1501, 0.527], ["Sc", "4c", 0.2412, 0.0047, 0.7832], ["Sc", "4c", 0.2482, 0.6344, 0.7485], ["V", "4c", 0.0524, 0.1598, 0.8457], ["V", "4c", 0.0547, 0.6568, 0.3444], ["V", "4c", 0.1508, 0.9909, 0.0599], ["V", "4c", 0.1556, 0.4897, 0.5517], ["V", "4c", 0.2487, 0.8252, 0.249], ["O", "2a", 0, 0.214, 0], ["O", "2a", 0, 0.402, 0], ["O", "2a", 0, 0.5755, 0], ["O", "2a", 0, 0.7486, 0], ["O", "2a", 0, 0.9338, 0], ["O", "2b", 0, 0.0769, 0.5], ["O", "2b", 0, 0.2488, 0.5], ["O", "2b", 0, 0.4369, 0.5], ["O", "2b", 0, 0.7138, 0.5], ["O", "2b", 0, 0.9015, 0.5], ["O", "4c", 0.0268, 0.25, 0.2265], ["O", "4c", 0.0323, 0.7448, 0.7247], ["O", "4c", 0.0768, 0.0752, 0.1802], ["O", "4c", 0.0779, 0.5705, 0.6734], ["O", "4c", 0.1117, 0.416, 0.2283], ["O", "4c", 0.114, 0.9129, 0.719], ["O", "4c", 0.1164, 0.6012, 0.1967], ["O", "4c", 0.1197, 0.099, 0.6993], ["O", "4c", 0.128, 0.8937, 0.2068], ["O", "4c", 0.1334, 0.3956, 0.7065], ["O", "4c", 0.1639, 0.581, 0.4315], ["O", "4c", 0.1692, 0.0859, 0.9264], ["O", "4c", 0.1964, 0.0465, 0.3886], ["O", "4c", 0.1957, 0.5475, 0.886], ["O", "4c", 0.2074, 0.7525, 0.3661], ["O", "4c", 0.2095, 0.2604, 0.8738], ["O", "4c", 0.223, 0.2335, 0.3849], ["O", "4c", 0.2236, 0.7338, 0.8825], ["O", "4c", 0.2259, 0.4007, 0.4735], ["O", "4c", 0.227, 0.911, 0.9407]], "relaxed_in": "r²SCAN+U (U = 1 eV on V)", "starting_structure": "a measured one from the Crystallography Open Database"}, "values": {"gap_slope_with_pressure_meV_per_GPa": -8.5, "gap_slope_with_log_volume_eV": 1.55, "least_direct_gap_slope_with_log_volume_eV": 1.81, "log_moment_slope_with_log_volume": 0.3, "hydrostatic_bulk_modulus_GPa": 183}, "ground_state": {"method": "r²SCAN+U", "program": "dft", "energy_above_hull_meV_per_atom": 0, "band_gap_eV": 0.88, "magnetic_order": "antiferromagnetic"}, "notes_on_the_results": {"notes": ["With 2% less and more volume (steps of 0.02 in ln V), and the shape and atoms relaxed, in the same magnetic order, the pressure changes by +3.83 and −3.50 GPa, which is a bulk modulus of 183 GPa. Each 1% of volume changes a by 0.33%, b by 0.31% and c by 0.36%, and the angles too.", "The r²SCAN+U gap changes by −31 meV when squeezed and by +32 meV when stretched, so dE/d ln V is 1.55 eV and dE/dP is −8.5 meV per GPa.", "The least direct gap changes by −39 meV when squeezed and by +33 meV when stretched, so its dE/d ln V is 1.81 eV and its dE/dP is −9.9 meV per GPa.", "The integral of the spin density's size, which is 0.14 μB per atom, changes by −0.59% when squeezed and by +0.60% when stretched, so d ln m/d ln V is 0.30.", "The remaining notes are on the crystal's structure and ground state.", "The crystal's relaxation began in space group I-4 with 40 atoms in the primitive cell, and didn't keep that symmetry.", "Against the structure on which the magnetic orders were first compared, the lowest one's relaxation shifts atoms by up to 0.41 Å."]}, "run_times": {"this_property": ["r²SCAN+U relaxation in a fixed cell, 2 runs (80 atoms, 48 k-points, spin-polarised): 68 min (4 steps) and 89 min (6 steps) on 16 vCPUs (Intel Xeon).", "r²SCAN+U relaxation in a fixed cell, 5 runs (80 atoms, 48 k-points, spin-polarised): from 34 min (4 steps) to 54 min (10 steps) on 32 vCPUs, summing to 3.7 h.", "r²SCAN+U single point with band energies, 3 runs (80 atoms, 48 k-points, bands at 47 k-points, spin-polarised): 9.7 to 18 min each on 32 vCPUs, summing to 39 min.", "Together these used 180 vCPU-hours."]}}